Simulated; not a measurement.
{"formula": "KAg2LaCl6", "space_group": "R3", "property": "relaxed structure and formation energy", "method": {"name": "r²SCAN+rVV10", "program": "dft"}, "notes": ["DFT took every step of the relaxation. No distortion of lower symmetry was looked for, except any that an order of spins or orbitals brings, so the crystal may be unstable against one.", "The hull is built from a list of measured and predicted phases of these elements, in the same method. Most of those were relaxed by a learned potential and then loosely by DFT, which in a few left the potential's cell as it was.", "In our tests the cohesive energies of 22 transition metals missed by 0.4 eV per atom on average, and a compound carries its elements' errors in proportion.", "A label such as Ag1 counts that element's sites, in the structure's order.", "The formation energy is relative to bcc K, fcc Ag, double hcp La and Cl₂ molecules.", "Our list of phases has no other structure of this formula, so none was compared.", "r²SCAN+rVV10 puts Cu's and Ag's filled d levels too high, so such a compound's gap is typically 1 to 2 eV too narrow, and can close."], "caution": "Some of these results are doubtful; see the notes after them.", "values": {"formation_energy_eV_per_atom": -1.813, "energy_above_hull_meV_per_atom": 81, "cohesive_energy_eV_per_atom": 3.75, "band_gap_eV": 2.93, "gap_is_direct": false, "least_direct_gap_eV": 2.94, "density_g_per_cm3": 3.63, "volume_Å3_per_atom": 27.73, "magnetic_order": "none", "dimensions_of_bonding": 3, "is_polar": true, "nearest_neighbours_Å": {"Ag–Cl": 2.69, "La–Cl": 2.8, "K–Cl": 3.02}, "neighbours": {"K": "6 Cl (3 at 3.02 and 3 at 3.16 Å) [KCl₆ octahedron, angles 77 to 109°]", "Ag1": "6 Cl (3 at 2.70 and 3 at 2.80 Å) [AgCl₆ octahedron, angles 84 to 95°]", "Ag2": "6 Cl (3 at 2.69 and 3 at 2.82 Å) [AgCl₆ octahedron, angles 80 to 97°]", "La": "6 Cl (3 at 2.80 and 3 at 2.81 Å) [LaCl₆ octahedron, angles 81 to 101°]", "Cl1": "2 Ag at 2.69 and 2.80 Å, 1 La at 2.80 Å and 1 K at 3.16 Å", "Cl2": "2 Ag at 2.70 and 2.82 Å, 1 La at 2.81 Å and 1 K at 3.02 Å"}, "shortest_distances_of_other_pairs_Å": {"Ag–La": 3.74, "K–Ag": 3.81}, "lowest_mixture_of_other_formulas": [{"formula": "KLaCl4", "space_group": "Pnma", "share_of_atoms": 0.6, "formation_energy_eV_per_atom": -2.708, "structure_is_from": "Alexandria"}, {"formula": "AgCl", "space_group": "Fm-3m", "share_of_atoms": 0.4, "formation_energy_eV_per_atom": -0.673, "structure_is_from": "the Materials Project"}], "energy_above_that_mixture_meV_per_atom": 81}, "structure": {"cell": {"a": 7.092, "c": 19.1}, "sites": [["K", "3a", 0, 0, 0], ["Ag", "3a", 0, 0, 0.1996], ["Ag", "3a", 0, 0, 0.7104], ["La", "3a", 0, 0, 0.5145], ["Cl", "9b", 0.0209, 0.6831, 0.7812], ["Cl", "9b", 0.0725, 0.3452, 0.2788]], "relaxed_in": "r²SCAN+rVV10", "before_relaxation": {"source": "a calculated one from the Alexandria database", "space_group": "P1", "cell": {"a": 7.374, "b": 7.378, "c": 7.803, "alpha": 62.06, "beta": 62.57, "gamma": 60.3}, "sites": [["K", "1a", 0, 0, 0], ["Ag", "1a", 0.2445, 0.2573, 0.2497], ["Ag", "1a", 0.7086, 0.6946, 0.8958], ["La", "1a", 0.493, 0.4959, 0.5148], ["Cl", "1a", 0.0989, 0.4327, 0.72], ["Cl", "1a", 0.3009, 0.8948, 0.2392], ["Cl", "1a", 0.4406, 0.7367, 0.7304], ["Cl", "1a", 0.5663, 0.3166, 0.2246], ["Cl", "1a", 0.7349, 0.0939, 0.7293], ["Cl", "1a", 0.8845, 0.5718, 0.219]]}}, "notes_on_the_results": {"notes": ["The crystal's relaxation began in space group P1 with 10 atoms in the primitive cell, and ended within 0.03 Å of the higher symmetry of space group R3.", "Through its 6 Cl, Ag1 shares edges with 3 La, and corners with 6 Ag (Ag–Cl–Ag 135 to 149°). Through its 6 Cl, Ag2 shares a face with 1 La, and corners with 6 Ag (Ag–Cl–Ag 135 to 149°) and 3 La. Through its 6 Cl, La shares a face with 1 Ag, edges with 3 Ag, and corners with 3 Ag. That count leaves out K.", "Started from a learned potential's guess instead, DFT relaxes the crystal into another form, which isn't clearly lower.", "No moments survive from a start with parallel spins.", "The band gap is indirect, from a point near k = (0, 0, 0.17) to Γ. At their nearest, the two edges' k-points lie 0.05 Å⁻¹ apart. The least direct gap lies at Γ. Here k is in the reciprocal axes of the conventional cell."], "on_the_method": {"known_error": "On compounds with a large volume per atom in our tests, it missed measured formation enthalpies by 0.06 eV per atom and volumes by 1.7% on average. Its competing phases and elements may have used any of our builds. Put on one zero, their energies agreed within 0.13 meV per atom in nine of ten, but about one magnetic run in fifty ended in another state."}}, "run_times": {"relaxation_and_ground_state": ["The learned potential PET-MAD, first guess at the structure, which DFT may not use (10 atoms): 14 s on 4 vCPUs (AMD EPYC).", "r²SCAN+rVV10 single point (10 atoms, 48 k-points, spin-polarised): 13 s on 16 vCPUs (Intel Xeon).", "r²SCAN+rVV10 single point (10 atoms, 3×3×3 k-mesh, spin-polarised): 29 s on 4 vCPUs (Intel Xeon).", "r²SCAN+rVV10 relaxation, 5 runs (10 atoms): from 15 s (3×3×3 k-mesh, 7 steps) to 31 s (48 k-points, 7 steps) on 16 vCPUs (Intel Xeon), summing to 1.9 min.", "r²SCAN+rVV10 single point with band energies, 2 runs (10 atoms, 48 k-points): 14 s (bands at 113 k-points) and 22 s (bands at 52 k-points) on 16 vCPUs (Intel Xeon).", "Together these used 47 vCPU-minutes."]}}